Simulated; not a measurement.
{"formula": "Ra2MnPaO6", "space_group": "I4/mmm", "property": "magnetic ground state among collinear orders", "method": {"name": "r²SCAN+U (U = 1.7 eV on Mn)", "program": "dft", "known_error": "On oxides and halides with a U in our tests, it told rightly whether a magnet has a net moment or is an antiferromagnet in 158 of 184, missed measured ordered moments by 0.3 μB on average, and gave an order to 10 of 11 that really have none."}, "notes": ["The moments are spins alone, and a site's is that within a sphere whose radius is about 0.4 of its atom's shortest bond.", "A label such as O1 counts that element's sites, in the structure's order.", "The values with spin–orbit coupling rest on a further run, with no atom moved and the spins started along c. All the others leave it out.", "Nearly all the compounds of Ra from which the hull is built are copies of like elements' compounds, so a missing competing phase is likelier than usual.", "Few compounds of Pa have been made, so a missing competing phase is likelier than usual.", "In our tests on oxides, the gap in r²SCAN with a U missed measured ones by 0.5 eV on average, and was about as often too wide as too narrow.", "With a U, an order of the d orbitals can distort a crystal far more than it really does."], "caution": "Some of these results are doubtful; see the notes after them.", "values": {"magnetic_order": "antiferromagnetic", "kind_of_order_is_decided_in_this_method": true, "net_moment_μB_per_formula_unit": 0.0, "site_moments_μB": {"Mn": [3.38, -3.38], "O1": [0.03, -0.03]}, "with_spin_orbit": {"sizes_of_spin_moments_μB": {"Mn": 3.38}}, "without_it_on_the_same_k_points": {"sizes_of_spin_moments_μB": {"Mn": 3.38}}, "list_of_orders": [{"order": "the ground state's order (spins opposed in all of the Mn–Mn pairs at 5.90 Å and half at 6.13 Å)", "energy_meV_per_magnetic_atom": -4.1}, {"order": "spins opposed in half of the Mn–Mn pairs at 5.90 Å and half at 6.13 Å", "energy_meV_per_magnetic_atom": -3.1}, {"order": "spins opposed in none of the Mn–Mn pairs at 5.90 Å and all at 6.13 Å", "energy_meV_per_magnetic_atom": -1.7}, {"order": "parallel spins", "energy_meV_per_magnetic_atom": 0}]}, "structure": {"cell": {"a": 5.898, "c": 8.987}, "sites": [["Ra", "4d", 0, 0.5, 0.25], ["Mn", "2a", 0, 0, 0], ["Pa", "2b", 0, 0, 0.5], ["O", "4e", 0, 0, 0.2661], ["O", "8h", 0.2343, 0.2343, 0]], "relaxed_in": "r²SCAN+U (U = 1.7 eV on Mn)", "starting_structure": "a guess, made by putting other elements into another crystal's structure, with its cell estimated from like compounds, by learned potentials and a fit to DFT's volumes"}, "ground_state": {"method": "r²SCAN+U", "program": "dft", "energy_above_hull_meV_per_atom": 0}, "notes_on_the_results": {"notes": ["By their coarse meshes of k-points, the list's energies can be several meV off.", "The crystal's relaxation began in space group Fm-3m with 10 atoms in the primitive cell, and didn't keep that symmetry.", "Spins are opposed in all of the Mn–Mn pairs at 5.90 Å and in half at 6.13 Å. The spins form alternating (1 −1 0) layers, 4.2 Å apart. In the usual cubic axes of the undistorted crystal, they are (100) layers.", "This is the lowest state found from four collinear starts. The list's distances and energies, per Mn, are from rougher runs with fewer k-points, on the structure relaxed from parallel spins. With the full k-points, and relaxed only where that promised a gain, this state lies 4.1 meV per Mn below parallel spins. Relaxing this order promised next to no gain, so its structure is the one to which the parallel start relaxed. In rougher runs, whose k-points may differ, another magnetic order lies only 1.0 meV per Mn above the one that is given, and has a gap in r²SCAN+U that is about 0.3 eV wider.", "The electrons with a U may settle in several states, and this is the lowest that a search found in this cell. The orbitals with a U have less symmetry than the starting structure, and the atoms were free to follow. A run that starts from free atoms' orbitals, with high parallel spins, ends instead in a metal. Before DFT's relaxation, which may have begun from a structure that a learned potential had relaxed, that lies 3 meV per atom above the lowest state that a search of the orbitals finds."]}}